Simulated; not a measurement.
{"formula": "CoNi3Si4", "space_group": "P2_1/m", "property": "relaxed structure and formation energy", "method": {"name": "r²SCAN", "program": "dft", "known_error": "On alloys and other crystals with few anions or none in our tests, it missed measured formation enthalpies by 0.05 eV per atom and volumes by 1.5% on average. Its competing phases and elements may have used one too. Put on one zero, their energies agreed within 0.13 meV per atom in nine of ten, but about one magnetic run in fifty ended in another state."}, "notes": ["A learned potential took the relaxation's first steps, and DFT finished it. No distortion of lower symmetry was looked for, except any that an order of spins or orbitals brings, so the crystal may be unstable against one.", "The hull is built from a list of measured and predicted phases of these elements, in the same method. Most of those were relaxed by a learned potential and then loosely by DFT, which in a few left the potential's cell as it was.", "In our tests the cohesive energies of 22 transition metals missed by 0.4 eV per atom on average, and a compound carries its elements' errors in proportion.", "The states at the Fermi level are averaged over about 0.1 eV.", "A label such as Ni1 counts that element's sites, in the structure's order.", "The formation energy is relative to ferromagnetic fcc Co (lower in r²SCAN than its usual form), ferromagnetic fcc Ni and diamond Si.", "r²SCAN puts the magnetic metals Cr, Fe and Co too low in energy beside many of their compounds, so one that has been made can seem unstable, most of all where that element is among its competing phases. In our tests, the formation energies of CoSb, Co₂P, Zr₂Co, HfCo₂, FeGe, FeSi and Cr₃Si lay about 0.1 to 0.2 eV per atom above measured ones, but those of Pt's alloys with Cr or Fe (CrPt₃, FePt, FePt₃ and Fe₃Pt) lay about as far below."], "caution": "Some of these results are doubtful; see the notes after them.", "structure": {"cell": {"a": 5.123, "b": 3.259, "c": 11.304, "beta": 90.16}, "sites": [["Co", "2e", 0.0051, 0.25, 0.1546], ["Ni", "2e", 0.0079, 0.25, 0.654], ["Ni", "2e", 0.506, 0.25, 0.0947], ["Ni", "2e", 0.507, 0.25, 0.5963], ["Si", "2e", 0.1712, 0.25, 0.9612], ["Si", "2e", 0.1805, 0.25, 0.4609], ["Si", "2e", 0.6812, 0.25, 0.2866], ["Si", "2e", 0.691, 0.25, 0.7926]], "relaxed_in": "r²SCAN", "before_relaxation": {"source": "an ordered model of a disordered alloy, made by putting other elements into a structure from the Materials Project or the Crystallography Open Database and relaxing it with the learned potential PET-OMat", "space_group": "P2_1/m", "cell": {"a": 5.274, "b": 3.158, "c": 11.543, "beta": 90.14}, "sites": [["Co", "2e", 0.0041, 0.25, 0.1551], ["Ni", "2e", 0.0073, 0.25, 0.6535], ["Ni", "2e", 0.5053, 0.25, 0.0947], ["Ni", "2e", 0.5069, 0.25, 0.596], ["Si", "2e", 0.1744, 0.25, 0.9646], ["Si", "2e", 0.1812, 0.25, 0.4647], ["Si", "2e", 0.6818, 0.25, 0.2834], ["Si", "2e", 0.6901, 0.25, 0.7877]]}}, "values": {"formation_energy_eV_per_atom": -0.467, "energy_above_hull_meV_per_atom": 9, "cohesive_energy_eV_per_atom": 5.14, "band_gap_eV": 0.0, "states_at_fermi_level_per_eV_per_atom": 0.26, "unenhanced_sommerfeld_coefficient_mJ_per_K2_per_mol_of_atoms": 0.61, "density_g_per_cm3": 6.11, "volume_Å3_per_atom": 11.8, "magnetic_order": "none", "dimensions_of_bonding": 3, "is_polar": false, "nearest_neighbours_Å": {"Co–Si": 2.23, "Ni–Si": 2.26}, "neighbours": {"Co": "6 Si at 2.23 to 2.35 Å and 4 Ni (1 at 2.64, 1 at 2.66 and 2 at 2.71 Å)", "Ni1 and Ni2": "6 Si at 2.26 to 2.41 Å, 2 Ni at 2.64 to 2.69 Å and 2 Co at 2.64 to 2.71 Å", "Ni3": "6 Si at 2.26 to 2.41 Å and 4 Ni (1 at 2.64, 1 at 2.65 and 2 at 2.72 Å)", "Si1": "3 Co (2 at 2.28 and 1 at 2.35 Å), 3 Ni (1 at 2.28 and 2 at 2.41 Å) and 2 Si at 2.55 Å", "Si2": "6 Ni at 2.26 to 2.38 Å and 2 Si at 2.62 Å", "Si3": "1 Co at 2.23 Å, 5 Ni (2 at 2.31, 1 at 2.35 and 2 at 2.37 Å) and 2 Si at 2.66 Å", "Si4": "4 Ni (1 at 2.26, 2 at 2.30 and 1 at 2.41 Å), 2 Co at 2.33 Å and 2 Si at 2.66 Å"}, "shortest_distances_of_other_pairs_Å": {"Co–Co": 3.26}, "lowest_mixture_of_other_formulas": [{"formula": "NiSi", "space_group": "Pnma", "share_of_atoms": 0.75, "formation_energy_eV_per_atom": -0.475, "structure_is_from": "the Materials Project"}, {"formula": "CoSi", "space_group": "P2_13", "share_of_atoms": 0.25, "formation_energy_eV_per_atom": -0.479, "structure_is_from": "the Materials Project"}], "energy_above_that_mixture_meV_per_atom": 9}, "notes_on_the_results": {"notes": ["Another structure of this formula, one from the Materials Project in space group Pm, lies 1 meV per atom below the crystal, which counts as a tie, and has nearly the same volume.", "No lower state came from starting with parallel or opposed spins."]}, "run_times": {"relaxation_and_ground_state": ["The learned potential PET-OMat, first guess at the structure, which DFT may not use (16 atoms): 9 s on 4 vCPUs (Intel Xeon).", "r²SCAN single point, 4 runs (16 atoms): from 11 s (48 k-points, spin-polarised) to 19 s (192 k-points, light settings) on 4 vCPUs (AMD EPYC), summing to 62 s.", "r²SCAN single point, 9 runs: from 9 s (16 atoms, 160 k-points, spin-polarised, light settings) to 32 s (32 atoms, 96 k-points, spin-polarised, light settings) on 16 vCPUs (AMD EPYC), summing to 3.0 min.", "r²SCAN relaxation, 2 runs (16 atoms): 13 s (192 k-points, 7 steps) and 30 s (462 k-points, 5 steps) on 16 vCPUs (AMD EPYC).", "r²SCAN single point with band energies (16 atoms, 224 k-points, bands at 300 k-points): 17 s on 16 vCPUs (AMD EPYC).", "Together these used 69 vCPU-minutes."]}}